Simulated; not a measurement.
{"series": "A molecule breaks one of a surface atom's bonds (the etchant: HF; the proton's relay: NH₃; the surface: amorphous Si₂N₂O with 1.7 NH₂, 3.4 OH and 3.4 NH per nm²; the site: 1; the bond: to *O (a back bond); the atom's bonds to the solid: 3)", "what_changes": "the atom's end groups", "about": "These values are gathered from the members' own records, and the series may have further members that aren't given here. A pair of members is compared in the methods that have both. The methods disagree on it if two put it in opposite orders, each by more than any stated margin, and it's otherwise too close to tell if one is within that margin. Signs are counted likewise. A percentage is null where the mean size is within the margin. Agreement between methods doesn't show that they're right.", "quantities": [{"quantity": "the barrier from the lowest earlier minimum on the surface to the saddle, in eV", "methods_and_checks": ["Plane-wave PAW DFT on slabs in VASP 6.6.1, with no zero-point terms. A learned potential proposed the structures, r²SCAN+rVV10 converged them, and any other method is a single point on those. Where 17 saddles from the same search were set against experiments, mostly for small molecules on silicon and metals, r²SCAN+rVV10's energy from the gas was off by 0.38 eV on average (70% of their mean size), and too low in 16. Against seven measured activation energies of eliminations from silanes, halodisilanes and germanes in the gas, r²SCAN+rVV10 with zero-point terms was off by 0.18 eV on average (8%), and missed our mark on the changes between like reactions (0.28 eV off, or about 100% of their mean size). On those molecules ωB97M-V (7%) and CCSD(T) (5%) met our marks. The highest step of one atom's removal didn't predict the measured activation energies of eight whole etches of Si and SiO₂, and missed our mark. Three of those, all by halogens or their atoms, had a stage for which no path to a stable product was found, and the other five were off by 0.8 eV on average (about 80%). These checks, and any counts of repeated searches, are from calculations in our DFT code, another code. The quickest 26 of 28 steps that were searched afresh in both codes had the same sort of outcome, though in one a search found only a part of the path. Their r²SCAN+rVV10 barriers and other energies differed by a mean 0.018 eV (under 2%), and by at most 0.05 eV but for two reaction energies (0.13 and 0.28 eV), whose searches probably found different products. The other 2 weren't compared. RPBE has no dispersion term, so can put a state that dispersion binds, as it does a large adsorbed molecule, far too high. The methods' agreement is therefore also counted without it."], "members": [{"member": "(OH)", "note": "Its own record lists a doubt. It counts from an adsorbed form off the path, in which one gas lies 6.4 Å from the nearest of the surface's reacting atoms, and 0.59 eV of it in r²SCAN+rVV10 is only the rise from there to the path's start. In its adsorbed complex a proton is shared or has passed to a base.", "r²SCAN+rVV10": 1.39, "HSE06-D3(BJ)": 1.53, "rev-vdW-DF2": 1.41, "RPBE": 1.63}, {"member": "F", "note": "Its own record lists a doubt. In its adsorbed complex a proton is shared or has passed to a base.", "r²SCAN+rVV10": 1.12, "HSE06-D3(BJ)": 1.29, "rev-vdW-DF2": 1.15, "RPBE": 1.49}], "agreement": {"margin": 0.03, "all methods but RPBE": {"on_each_member's_sign": {"agree": 2, "disagree": 0}, "on_each_pair's_order": {"agree": 1, "disagree": 0}}, "all methods": {"on_each_member's_sign": {"agree": 2, "disagree": 0}, "on_each_pair's_order": {"agree": 1, "disagree": 0}}, "HSE06-D3(BJ) against r²SCAN+rVV10": {"on_each_member's_sign": {"agree": 2, "disagree": 0}, "on_each_pair's_order": {"agree": 1, "disagree": 0}, "mean_difference": 0.155, "mean_absolute_difference_as_percent_of_the_mean_size": 12.4, "mean_absolute_difference_in_changes_between_members_as_percent_of_their_mean_size": 11.1}, "rev-vdW-DF2 against r²SCAN+rVV10": {"on_each_member's_sign": {"agree": 2, "disagree": 0}, "on_each_pair's_order": {"agree": 1, "disagree": 0}, "mean_difference": 0.025, "mean_absolute_difference_as_percent_of_the_mean_size": 2.0, "mean_absolute_difference_in_changes_between_members_as_percent_of_their_mean_size": 3.7}, "RPBE against r²SCAN+rVV10": {"on_each_member's_sign": {"agree": 2, "disagree": 0}, "on_each_pair's_order": {"agree": 1, "disagree": 0}, "mean_difference": 0.305, "mean_absolute_difference_as_percent_of_the_mean_size": 24.3, "mean_absolute_difference_in_changes_between_members_as_percent_of_their_mean_size": 48.1}}}, {"quantity": "the largest rise on the whole way from the reactants to the products, any desorption included, in eV", "methods_and_checks": ["Plane-wave PAW DFT on slabs in VASP 6.6.1, with no zero-point terms. A learned potential proposed the structures, r²SCAN+rVV10 converged them, and any other method is a single point on those. Where 17 saddles from the same search were set against experiments, mostly for small molecules on silicon and metals, r²SCAN+rVV10's energy from the gas was off by 0.38 eV on average (70% of their mean size), and too low in 16. Against seven measured activation energies of eliminations from silanes, halodisilanes and germanes in the gas, r²SCAN+rVV10 with zero-point terms was off by 0.18 eV on average (8%), and missed our mark on the changes between like reactions (0.28 eV off, or about 100% of their mean size). On those molecules ωB97M-V (7%) and CCSD(T) (5%) met our marks. The highest step of one atom's removal didn't predict the measured activation energies of eight whole etches of Si and SiO₂, and missed our mark. Three of those, all by halogens or their atoms, had a stage for which no path to a stable product was found, and the other five were off by 0.8 eV on average (about 80%). These checks, and any counts of repeated searches, are from calculations in our DFT code, another code. The quickest 26 of 28 steps that were searched afresh in both codes had the same sort of outcome, though in one a search found only a part of the path. Their r²SCAN+rVV10 barriers and other energies differed by a mean 0.018 eV (under 2%), and by at most 0.05 eV but for two reaction energies (0.13 and 0.28 eV), whose searches probably found different products. The other 2 weren't compared. RPBE has no dispersion term, so can put a state that dispersion binds, as it does a large adsorbed molecule, far too high. The methods' agreement is therefore also counted without it."], "members": [{"member": "(OH)", "note": "Its own record lists a doubt. It counts from an adsorbed form off the path, in which one gas lies 6.4 Å from the nearest of the surface's reacting atoms, and 0.59 eV of it in r²SCAN+rVV10 is only the rise from there to the path's start. In its adsorbed complex a proton is shared or has passed to a base.", "r²SCAN+rVV10": 1.39, "HSE06-D3(BJ)": 1.53, "rev-vdW-DF2": 1.41, "RPBE": 1.63}, {"member": "F", "note": "Its own record lists a doubt. In its adsorbed complex a proton is shared or has passed to a base.", "r²SCAN+rVV10": 1.12, "HSE06-D3(BJ)": 1.29, "rev-vdW-DF2": 1.15, "RPBE": 1.49}], "agreement": {"margin": 0.03, "all methods but RPBE": {"on_each_member's_sign": {"agree": 2, "disagree": 0}, "on_each_pair's_order": {"agree": 1, "disagree": 0}}, "all methods": {"on_each_member's_sign": {"agree": 2, "disagree": 0}, "on_each_pair's_order": {"agree": 1, "disagree": 0}}, "HSE06-D3(BJ) against r²SCAN+rVV10": {"on_each_member's_sign": {"agree": 2, "disagree": 0}, "on_each_pair's_order": {"agree": 1, "disagree": 0}, "mean_difference": 0.155, "mean_absolute_difference_as_percent_of_the_mean_size": 12.4, "mean_absolute_difference_in_changes_between_members_as_percent_of_their_mean_size": 11.1}, "rev-vdW-DF2 against r²SCAN+rVV10": {"on_each_member's_sign": {"agree": 2, "disagree": 0}, "on_each_pair's_order": {"agree": 1, "disagree": 0}, "mean_difference": 0.025, "mean_absolute_difference_as_percent_of_the_mean_size": 2.0, "mean_absolute_difference_in_changes_between_members_as_percent_of_their_mean_size": 3.7}, "RPBE against r²SCAN+rVV10": {"on_each_member's_sign": {"agree": 2, "disagree": 0}, "on_each_pair's_order": {"agree": 1, "disagree": 0}, "mean_difference": 0.305, "mean_absolute_difference_as_percent_of_the_mean_size": 24.3, "mean_absolute_difference_in_changes_between_members_as_percent_of_their_mean_size": 48.1}}}, {"quantity": "the saddle's energy from the gas, in eV", "methods_and_checks": ["Plane-wave PAW DFT on slabs in VASP 6.6.1, with no zero-point terms. A learned potential proposed the structures, r²SCAN+rVV10 converged them, and any other method is a single point on those. Where 17 saddles from the same search were set against experiments, mostly for small molecules on silicon and metals, r²SCAN+rVV10's energy from the gas was off by 0.38 eV on average (70% of their mean size), and too low in 16. Against seven measured activation energies of eliminations from silanes, halodisilanes and germanes in the gas, r²SCAN+rVV10 with zero-point terms was off by 0.18 eV on average (8%), and missed our mark on the changes between like reactions (0.28 eV off, or about 100% of their mean size). On those molecules ωB97M-V (7%) and CCSD(T) (5%) met our marks. The highest step of one atom's removal didn't predict the measured activation energies of eight whole etches of Si and SiO₂, and missed our mark. Three of those, all by halogens or their atoms, had a stage for which no path to a stable product was found, and the other five were off by 0.8 eV on average (about 80%). These checks, and any counts of repeated searches, are from calculations in our DFT code, another code. The quickest 26 of 28 steps that were searched afresh in both codes had the same sort of outcome, though in one a search found only a part of the path. Their r²SCAN+rVV10 barriers and other energies differed by a mean 0.018 eV (under 2%), and by at most 0.05 eV but for two reaction energies (0.13 and 0.28 eV), whose searches probably found different products. The other 2 weren't compared. RPBE has no dispersion term, so can put a state that dispersion binds, as it does a large adsorbed molecule, far too high. The methods' agreement is therefore also counted without it."], "members": [{"member": "(OH)", "note": "Its own record lists a doubt. In its adsorbed complex a proton is shared or has passed to a base.", "r²SCAN+rVV10": -0.47, "HSE06-D3(BJ)": -0.21, "rev-vdW-DF2": -0.38, "RPBE": 0.66}, {"member": "F", "note": "Its own record lists a doubt. In its adsorbed complex a proton is shared or has passed to a base.", "r²SCAN+rVV10": -0.52, "HSE06-D3(BJ)": -0.25, "rev-vdW-DF2": -0.43, "RPBE": 0.65}], "agreement": {"margin": 0.03, "all methods but RPBE": {"on_each_member's_sign": {"agree": 2, "disagree": 0}, "on_each_pair's_order": {"agree": 1, "disagree": 0}}, "all methods": {"on_each_member's_sign": {"agree": 0, "disagree": 2}, "on_each_pair's_order": {"agree": 0, "disagree": 0, "too_close_to_tell": 1}}, "HSE06-D3(BJ) against r²SCAN+rVV10": {"on_each_member's_sign": {"agree": 2, "disagree": 0}, "on_each_pair's_order": {"agree": 1, "disagree": 0}, "mean_difference": 0.265, "mean_absolute_difference_as_percent_of_the_mean_size": 53.5, "mean_absolute_difference_in_changes_between_members_as_percent_of_their_mean_size": 20.0}, "rev-vdW-DF2 against r²SCAN+rVV10": {"on_each_member's_sign": {"agree": 2, "disagree": 0}, "on_each_pair's_order": {"agree": 1, "disagree": 0}, "mean_difference": 0.09, "mean_absolute_difference_as_percent_of_the_mean_size": 18.2, "mean_absolute_difference_in_changes_between_members_as_percent_of_their_mean_size": 0.0}, "RPBE against r²SCAN+rVV10": {"on_each_member's_sign": {"agree": 0, "disagree": 2}, "on_each_pair's_order": {"agree": 0, "disagree": 0, "too_close_to_tell": 1}, "mean_difference": 1.15, "mean_absolute_difference_as_percent_of_the_mean_size": 232.3, "mean_absolute_difference_in_changes_between_members_as_percent_of_their_mean_size": 80.0}}}, {"quantity": "the adsorption energy, in eV", "methods_and_checks": ["Plane-wave PAW DFT on slabs in VASP 6.6.1, with no zero-point terms. A learned potential proposed the structures, r²SCAN+rVV10 converged them, and any other method is a single point on those. Where 17 saddles from the same search were set against experiments, mostly for small molecules on silicon and metals, r²SCAN+rVV10's energy from the gas was off by 0.38 eV on average (70% of their mean size), and too low in 16. Against seven measured activation energies of eliminations from silanes, halodisilanes and germanes in the gas, r²SCAN+rVV10 with zero-point terms was off by 0.18 eV on average (8%), and missed our mark on the changes between like reactions (0.28 eV off, or about 100% of their mean size). On those molecules ωB97M-V (7%) and CCSD(T) (5%) met our marks. The highest step of one atom's removal didn't predict the measured activation energies of eight whole etches of Si and SiO₂, and missed our mark. Three of those, all by halogens or their atoms, had a stage for which no path to a stable product was found, and the other five were off by 0.8 eV on average (about 80%). These checks, and any counts of repeated searches, are from calculations in our DFT code, another code. The quickest 26 of 28 steps that were searched afresh in both codes had the same sort of outcome, though in one a search found only a part of the path. Their r²SCAN+rVV10 barriers and other energies differed by a mean 0.018 eV (under 2%), and by at most 0.05 eV but for two reaction energies (0.13 and 0.28 eV), whose searches probably found different products. The other 2 weren't compared. RPBE has no dispersion term, so can put a state that dispersion binds, as it does a large adsorbed molecule, far too high. The methods' agreement is therefore also counted without it."], "members": [{"member": "(OH)", "note": "Its own record lists a doubt. In its adsorbed complex a proton is shared or has passed to a base.", "r²SCAN+rVV10": -1.86, "HSE06-D3(BJ)": -1.74, "rev-vdW-DF2": -1.79, "RPBE": -0.97}, {"member": "F", "note": "Its own record lists a doubt. In its adsorbed complex a proton is shared or has passed to a base.", "r²SCAN+rVV10": -1.63, "HSE06-D3(BJ)": -1.54, "rev-vdW-DF2": -1.57, "RPBE": -0.84}], "agreement": {"margin": 0.03, "all methods but RPBE": {"on_each_member's_sign": {"agree": 2, "disagree": 0}, "on_each_pair's_order": {"agree": 1, "disagree": 0}}, "all methods": {"on_each_member's_sign": {"agree": 2, "disagree": 0}, "on_each_pair's_order": {"agree": 1, "disagree": 0}}, "HSE06-D3(BJ) against r²SCAN+rVV10": {"on_each_member's_sign": {"agree": 2, "disagree": 0}, "on_each_pair's_order": {"agree": 1, "disagree": 0}, "mean_difference": 0.105, "mean_absolute_difference_as_percent_of_the_mean_size": 6.0, "mean_absolute_difference_in_changes_between_members_as_percent_of_their_mean_size": 13.0}, "rev-vdW-DF2 against r²SCAN+rVV10": {"on_each_member's_sign": {"agree": 2, "disagree": 0}, "on_each_pair's_order": {"agree": 1, "disagree": 0}, "mean_difference": 0.065, "mean_absolute_difference_as_percent_of_the_mean_size": 3.7, "mean_absolute_difference_in_changes_between_members_as_percent_of_their_mean_size": 4.3}, "RPBE against r²SCAN+rVV10": {"on_each_member's_sign": {"agree": 2, "disagree": 0}, "on_each_pair's_order": {"agree": 1, "disagree": 0}, "mean_difference": 0.84, "mean_absolute_difference_as_percent_of_the_mean_size": 48.1, "mean_absolute_difference_in_changes_between_members_as_percent_of_their_mean_size": 43.5}}}, {"quantity": "the reaction energy, in eV", "methods_and_checks": ["Plane-wave PAW DFT on slabs in VASP 6.6.1, with no zero-point terms. A learned potential proposed the structures, r²SCAN+rVV10 converged them, and any other method is a single point on those. Where 17 saddles from the same search were set against experiments, mostly for small molecules on silicon and metals, r²SCAN+rVV10's energy from the gas was off by 0.38 eV on average (70% of their mean size), and too low in 16. Against seven measured activation energies of eliminations from silanes, halodisilanes and germanes in the gas, r²SCAN+rVV10 with zero-point terms was off by 0.18 eV on average (8%), and missed our mark on the changes between like reactions (0.28 eV off, or about 100% of their mean size). On those molecules ωB97M-V (7%) and CCSD(T) (5%) met our marks. The highest step of one atom's removal didn't predict the measured activation energies of eight whole etches of Si and SiO₂, and missed our mark. Three of those, all by halogens or their atoms, had a stage for which no path to a stable product was found, and the other five were off by 0.8 eV on average (about 80%). These checks, and any counts of repeated searches, are from calculations in our DFT code, another code. The quickest 26 of 28 steps that were searched afresh in both codes had the same sort of outcome, though in one a search found only a part of the path. Their r²SCAN+rVV10 barriers and other energies differed by a mean 0.018 eV (under 2%), and by at most 0.05 eV but for two reaction energies (0.13 and 0.28 eV), whose searches probably found different products. The other 2 weren't compared. RPBE has no dispersion term, so can put a state that dispersion binds, as it does a large adsorbed molecule, far too high. The methods' agreement is therefore also counted without it."], "members": [{"member": "(OH)", "note": "Its own record lists a doubt. In its adsorbed complex a proton is shared or has passed to a base.", "r²SCAN+rVV10": -0.92, "HSE06-D3(BJ)": -0.77, "rev-vdW-DF2": -0.81, "RPBE": -0.58}, {"member": "F", "note": "Its own record lists a doubt. In its adsorbed complex a proton is shared or has passed to a base.", "r²SCAN+rVV10": -0.84, "HSE06-D3(BJ)": -0.7, "rev-vdW-DF2": -0.74, "RPBE": -0.53}], "agreement": {"margin": 0.03, "all methods but RPBE": {"on_each_member's_sign": {"agree": 2, "disagree": 0}, "on_each_pair's_order": {"agree": 1, "disagree": 0}}, "all methods": {"on_each_member's_sign": {"agree": 2, "disagree": 0}, "on_each_pair's_order": {"agree": 1, "disagree": 0}}, "HSE06-D3(BJ) against r²SCAN+rVV10": {"on_each_member's_sign": {"agree": 2, "disagree": 0}, "on_each_pair's_order": {"agree": 1, "disagree": 0}, "mean_difference": 0.145, "mean_absolute_difference_as_percent_of_the_mean_size": 16.5, "mean_absolute_difference_in_changes_between_members_as_percent_of_their_mean_size": 12.5}, "rev-vdW-DF2 against r²SCAN+rVV10": {"on_each_member's_sign": {"agree": 2, "disagree": 0}, "on_each_pair's_order": {"agree": 1, "disagree": 0}, "mean_difference": 0.105, "mean_absolute_difference_as_percent_of_the_mean_size": 11.9, "mean_absolute_difference_in_changes_between_members_as_percent_of_their_mean_size": 12.5}, "RPBE against r²SCAN+rVV10": {"on_each_member's_sign": {"agree": 2, "disagree": 0}, "on_each_pair's_order": {"agree": 1, "disagree": 0}, "mean_difference": 0.325, "mean_absolute_difference_as_percent_of_the_mean_size": 36.9, "mean_absolute_difference_in_changes_between_members_as_percent_of_their_mean_size": 37.5}}}]}